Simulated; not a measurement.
{"formula": "VP2O7", "space_group": "P-1", "property": "refractive index and optical absorption", "method": {"name": "r²SCAN+U by independent particles, moved to HSE06's gap, without excitons, local fields, phonons or spin–orbit coupling", "program": "dft", "known_error": "We have no test on magnets, and in our tests on 54 other crystals with direct gaps over 1.2 eV, it missed the refractive index measured below the gap by 3% on average."}, "notes": ["The onsets share the error of HSE06's gap. In our tests on seven magnetic oxides of Ti or V, HSE06's gap was 0.9 to 2.2 eV wider than the measured one.", "Coordinates of k are in the reciprocal axes of the conventional cell.", "The remaining notes are on the crystal's structure and ground state.", "r²SCAN+U can choose the wrong magnetic order, or give one to a crystal that really has none.", "A U can give moments to a compound with one d electron that really has none, as it does the metal SrVO₃, and VO₂, whose ions really pair."], "caution": "Some of these results are doubtful; see the notes after them.", "structure": {"cell": {"a": 6.095, "b": 6.15, "c": 7.891, "alpha": 103.02, "beta": 95.69, "gamma": 104.07}, "sites": [["V", "2i", 0.1956, 0.3652, 0.2231], ["P", "2i", 0.0371, 0.8161, 0.1907], ["P", "2i", 0.2525, 0.5134, 0.6662], ["O", "2i", 0.1277, 0.2564, 0.6718], ["O", "2i", 0.1227, 0.6736, 0.7611], ["O", "2i", 0.1228, 0.2159, 0.979], ["O", "2i", 0.1637, 0.0675, 0.2742], ["O", "2i", 0.1959, 0.6605, 0.1721], ["O", "2i", 0.2588, 0.5186, 0.4781], ["O", "2i", 0.4936, 0.5764, 0.773]], "relaxed_in": "r²SCAN+U (U = 1 eV on V)", "starting_structure": "a calculated one from the Open Quantum Materials Database"}, "values": {"refractive_index_at_long_wavelengths": 1.76, "electronic_permittivity": 3.1, "refractive_index_at_589_nm": 1.83, "refractive_index_at_589_nm_by_polarisation": {"at 35° from c": 1.77, "at 44° from b": 1.81, "at 21° from a": 1.9}, "birefringence_at_long_wavelengths": 0.112, "birefringence_at_589_nm": 0.136, "abbe_number": 11, "onset_of_direct_absorption_at_1_per_μm_eV": 2.79, "onset_above_band_gap_eV": 0.08, "onset_of_direct_absorption_at_10_per_μm_eV": 3.0, "direct_absorption_at_589_nm_per_μm": 0, "efficiency_of_an_ideal_solar_cell_0.5_μm_thick_by_direct_absorption_percent": 6.1}, "ground_state": {"method": "r²SCAN+U", "program": "dft", "energy_above_hull_meV_per_atom": 0, "magnetic_order": "ferromagnetic"}, "notes_on_the_results": {"notes": ["Every transition is moved up by 1.65 eV, which makes the least direct gap 2.76 eV, as in HSE06. The band gap in HSE06 is 2.71 eV, and without phonons nothing is absorbed between the two.", "The transition across r²SCAN+U's least direct gap, at a point near k = (0.37, 0.01, −0.38), is weak: its Kane energy 2|p|²/m is 0.01 eV, as a mean over polarisations. No transition at that point up to 3.0 eV higher has a mean Kane energy of 1 eV.", "The polarisations' onsets lie close together: their spread, from where one reaches 1 per μm to where all do, is 0.07 eV.", "Up to 10 eV, the mean ε₂, smoothed by 0.1 eV, has peaks of 0.99 at 3.0 eV, 2.6 at 5.4 eV, 1.7 at 7.2 eV and 1.7 at 8.0 eV.", "Sunlight (AM1.5G) offers 3.9 mA/cm² above the band gap of 2.71 eV, of which a film 500 nm thick on a mirror, with no reflection at its front, absorbs 2.8. With only the radiative loss of a perfect absorber with that gap, a film's efficiency would be 6.1%. That is as uncertain as the absorption near the edge.", "The shift exceeds the gap that it corrects, so the strength of the absorption near the edge is uncertain. Where that absorption is strong, the index is uncertain too, even at long wavelengths. In a magnet one shift for all transitions is crude, and those within an ion's own shell, which colour many such crystals, are missing."]}, "run_times": {"this_property": ["HSE06 single point with band energies (20 atoms, 30 k-points, bands at 8 k-points, spin-polarised): 95 s on 16 vCPUs (Intel Xeon).", "r²SCAN+U single point with independent-particle optics (20 atoms, 192 k-points, 96-point k-mesh for the optics, 136 bands, k·p interpolation between the k-points, spin-polarised): 74 s on 16 vCPUs (Intel Xeon).", "r²SCAN+U single point with independent-particle optics (20 atoms, 192 k-points, 1 k-point for the optics, 36 empty bands, spin-polarised): 98 s on 16 vCPUs (Intel Xeon).", "Together these used 71 vCPU-minutes."]}}